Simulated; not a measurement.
{"formula": "K3YBi2Se6", "space_group": "C2/m", "property": "refractive index and optical absorption", "method": {"name": "r²SCAN+rVV10 by independent particles, moved to HSE06's gap, without excitons, local fields, phonons or spin–orbit coupling", "program": "dft", "known_error": "In our tests on 54 crystals with direct gaps over 1.2 eV, it missed the refractive index measured below the gap by 3% on average, while Abbe numbers were about a quarter too high, and absorption near the edge was often only half the measured."}, "notes": ["If p, d or f levels of Bi form a band edge, spin–orbit coupling mixes them, which can brighten a weak or forbidden transition, though not one that parity forbids.", "The onsets share the error of HSE06's gap. In our tests on 56 compounds of Tl, Pb or Bi, HSE06 without spin–orbit coupling missed the measured gap by 0.5 eV on average, and was usually too wide.", "Coordinates of k are in the reciprocal axes of the conventional cell.", "The remaining notes are on the crystal's structure and ground state.", "Without spin–orbit coupling, the gap in r²SCAN+rVV10 of a compound of Pb, Bi or Po can be far wider than the real one, as it is in PbTe and Bi₂Te₃.", "With spin–orbit coupling a gap in r²SCAN+rVV10 is usually too narrow, so it needn't be nearer the real one than the gap without."], "caution": "Some of these results are doubtful; see the notes after them.", "values": {"refractive_index_at_long_wavelengths": 2.71, "electronic_permittivity": 7.36, "refractive_index_at_589_nm": 3.04, "refractive_index_at_589_nm_by_polarisation": {"perpendicular to the ab plane": 2.76, "along a": 3.18, "along b": 3.18}, "birefringence_at_long_wavelengths": 0.262, "birefringence_at_589_nm": 0.413, "abbe_number": null, "onset_of_direct_absorption_at_1_per_μm_eV": 2.93, "onset_above_band_gap_eV": 0.45, "onset_of_direct_absorption_at_10_per_μm_eV": 3.01, "direct_absorption_at_589_nm_per_μm": 0, "efficiency_of_an_ideal_solar_cell_0.5_μm_thick_by_direct_absorption_percent": 5.0}, "structure": {"cell": {"a": 7.348, "b": 12.722, "c": 7.962, "beta": 107.9}, "sites": [["K", "2a", 0, 0, 0], ["K", "4g", 0, 0.3303, 0], ["Y", "2d", 0, 0.5, 0.5], ["Bi", "4h", 0, 0.1663, 0.5], ["Se", "4i", 0.2445, 0, 0.7134], ["Se", "8j", 0.2341, 0.3367, 0.7123]], "relaxed_in": "r²SCAN+rVV10", "starting_structure": "a calculated one from the Alexandria database"}, "ground_state": {"method": "r²SCAN+rVV10", "program": "dft", "energy_above_hull_meV_per_atom": 0, "magnetic_order": "none"}, "notes_on_the_results": {"notes": ["Every transition is moved up by 0.28 eV, which makes the least direct gap 2.56 eV, as in HSE06. The band gap in HSE06 is 2.48 eV, and without phonons nothing is absorbed between the two.", "The transition across r²SCAN+rVV10's least direct gap, at the zone-boundary point k = (0, 0, 0.5), is forbidden or nearly so: its Kane energy 2|p|²/m is under 0.01 eV. The first transition at that point whose mean Kane energy is 1 eV or more lies 0.66 eV higher.", "Direct absorption that is under 1 per μm, but can still matter in a thick piece, begins at the least direct gap of 2.56 eV.", "The polarisations' onsets lie close together: their spread, from where one reaches 1 per μm to where all do, is 0.02 eV.", "Up to 10 eV, the mean ε₂, smoothed by 0.1 eV, has peaks of 16 at 4.1 eV, 13 at 4.8 eV and 5.9 at 6.5 eV.", "The mean index rises by 0.3522 from 656 to 486 nm, for an Abbe number of 5.8, which doesn't count, since the crystal absorbs at or near those wavelengths.", "Sunlight (AM1.5G) offers 6.4 mA/cm² above the band gap of 2.48 eV, of which a film 500 nm thick on a mirror, with no reflection at its front, absorbs 2.5 by direct transitions. With only the radiative loss of a perfect absorber with that gap, a film's efficiency would be 5.0%.", "Spin–orbit coupling, which is left out, narrows the least direct gap by 0.59 eV, and may move the onsets by as much. The absorption at 589 nm could then be much stronger. A solar cell's efficiency could be far from this one."]}, "run_times": {"this_property": ["HSE06 single point with band energies (12 atoms, 3×3×3 k-mesh, bands at 6 k-points): 14 s on 16 vCPUs (AMD EPYC).", "r²SCAN+rVV10 single point with independent-particle optics (12 atoms, 48 k-points, 150 bands, k·p interpolation between the k-points): 1.7 min on 4 vCPUs (Intel Xeon).", "r²SCAN+rVV10 single point with independent-particle optics (12 atoms, 48 k-points, 1 k-point for the optics, 28 empty bands): 47 s on 4 vCPUs (Intel Xeon).", "Together these used 14 vCPU-minutes."]}}